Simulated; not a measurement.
{"material": "amorphous B₆₃Al₃₇ oxynitride with 24% N", "nominal_atomic_percent": {"Al": 15.82, "B": 26.93, "N": 13.74, "O": 43.51}, "how_its_cells_were_made": "The learned potential PET-MAD-S 1.6 cooled 6 melts of about 102 atoms (starting temperature 3200 to 3700 K) at 89 to 100 K/ps, with its pressure corrected to DFT's, to 45% of their starting temperature, and then to 300 K in a few ps. VASP, in r²SCAN+rVV10 without spin, then relaxed each glass's atoms and volume at 0 K. Springs kept the hot anions from pairing. So fast a quench leaves more disorder than a real glass has, and the composition may really crystallise or unmix.", "caution": "Some of these results are doubtful; see the notes after them.", "cell": "Number 1 of 6. One cell's values scatter about the glass's.", "atoms_in_the_cell": {"Al": 16, "B": 28, "N": 14, "O": 45}, "structure": {"method": "A learned potential's quench, last relaxed in r²SCAN+rVV10 by our DFT code.", "cubic_cell_side_angstrom": 10.385, "positions_angstrom": {"Al": [[5.6, 10.24, 2.81], [6.71, 5.47, 4.8], [9.53, 8.64, 9.89], [2.58, 5.53, 8.32], [6.84, 2.1, 7.45], [5.42, 8.27, 5.99], [6.86, 3.09, 2.52], [6.6, 0.42, 10.03], [10.07, 5.3, 8.14], [3.22, 6.39, 1.51], [8.84, 7.41, 4.97], [4.31, 1.59, 7.65], [5.18, 4.72, 10.24], [6.14, 6.03, 1.89], [5.73, 2.37, 4.87], [0.52, 9.26, 5.13]], "B": [[3.11, 1.76, 3.97], [9.45, 3.79, 1.41], [1.92, 7.33, 3.87], [6.85, 9.04, 4.55], [3.11, 8.23, 9.71], [7.03, 5.27, 7.85], [4.99, 4.38, 6.97], [4.03, 9.47, 7.78], [8.38, 7.03, 1.4], [8.16, 2.61, 10.02], [8.25, 1.25, 4.93], [2.79, 3.38, 1.89], [3.01, 2.82, 9.87], [0.99, 6.56, 6.04], [0.45, 7.09, 1.67], [10.17, 0.16, 7.44], [8.81, 9.9, 3.27], [2.07, 1.44, 1.57], [0.88, 5.25, 0.38], [8.6, 5.03, 3.21], [9.59, 2.52, 8.08], [2.79, 9.78, 3.84], [10.37, 0.04, 1.28], [3.36, 9.52, 1.46], [3.01, 0.36, 9.68], [4.39, 6.8, 4.06], [6.87, 8.85, 0.58], [10.04, 8.01, 7.56]], "N": [[2.01, 8.72, 4.33], [8.56, 5.66, 4.46], [8.66, 3.7, 2.57], [2.81, 2.19, 2.62], [5.31, 2.98, 6.93], [7.34, 1.61, 5.8], [9.61, 7.44, 0.97], [3.78, 9.72, 2.76], [7.23, 8.08, 5.51], [10.37, 7.67, 6.2], [5.61, 6.33, 3.56], [3.24, 9.49, 9.03], [3.19, 1.66, 9.1], [5.91, 9.78, 0.97]], "O": [[2.49, 0.62, 4.41], [6.09, 1.58, 3.13], [9.49, 8.91, 4.1], [4.8, 6.24, 0.7], [7.39, 9.51, 3.34], [10.2, 3.57, 7.66], [6.08, 4.21, 1.33], [1.04, 4.97, 9.45], [4.0, 2.36, 4.77], [0.76, 7.23, 2.93], [3.65, 4.04, 9.64], [5.58, 9.59, 4.68], [1.66, 6.35, 4.92], [4.24, 7.18, 5.35], [3.22, 6.9, 3.21], [1.17, 5.76, 7.16], [1.48, 6.45, 0.85], [9.22, 10.05, 1.94], [2.96, 7.03, 9.14], [2.19, 2.74, 0.62], [4.96, 8.51, 7.63], [8.34, 5.47, 7.76], [0.8, 0.99, 1.84], [9.96, 7.2, 8.65], [2.86, 0.31, 0.73], [3.07, 4.65, 1.9], [7.77, 9.29, 9.93], [8.16, 2.61, 8.58], [7.1, 7.56, 1.05], [9.0, 0.85, 3.98], [0.27, 9.85, 0.09], [3.91, 0.11, 6.89], [3.16, 8.31, 0.77], [9.78, 9.31, 8.03], [6.21, 5.24, 6.63], [0.17, 4.64, 1.36], [3.85, 4.99, 7.26], [0.25, 0.2, 6.21], [7.27, 1.91, 0.34], [9.97, 1.23, 8.25], [6.44, 3.83, 4.16], [9.21, 3.28, 0.13], [8.04, 5.92, 2.13], [5.97, 0.98, 8.5], [6.35, 4.95, 8.98]]}}, "density": {"method": "The volume that VASP's r²SCAN+rVV10 gave after the learned potential's quench.", "known_error": "It was 4% from the measured density (root mean square) in 45 oxide glasses and dense films.", "g_per_cm3": 2.45}, "thermal_conductivity": {"method": "Calculated by the harmonic theory of Allen and Feldman, in r²SCAN+rVV10 without spin, by our plane-wave PAW DFT code. That relaxed the cell's atoms again at its volume, to 0.003 eV/Å, and found its force constants by perturbation theory, at 500 eV and Γ. They were interpolated to 4×4×4 wavevectors, with the long-ranged forces of the Born charges. A mode's diffusivity sums its couplings to the others by the heat flux, and we gave that sum's delta function a Gaussian's standard deviation of 1.8 meV, which is four spacings of the lower half of the modes. The modes have Bose–Einstein statistics, and the structure is frozen at every temperature. Anharmonicity, the long free paths of sound waves, any electrons' heat and a film's interfaces are left out.", "known_error": "It usually reads low, and it failed its check on films. For about 55 bulk oxide glasses at room temperature, it gave a median 0.8 of the measured value, and 0.65 to 1.1 for eight in ten. About a quarter of those were measured as diffusivities, which we multiplied by our own heat capacities. For 19 oxide and nitride films the median was 0.8 too, but that range was 0.5 to 1.6, and it predicted the changes between one laboratory's films no better than assuming none. In–Zn and In–Ga–Zn oxides read 0.45 to 0.75, and no oxide of Hf or Zr could be checked. Other temperatures are nearly unchecked, and the cold values can be much lower still, as Si₃N₄'s was at 100 K.", "at_300_k_w_per_m_k": 0.953, "along_x_y_and_z_at_300_k_w_per_m_k": [0.899, 1.0, 0.956], "by_temperature_w_per_m_k": {"100 K": 0.413, "150 K": 0.609, "200 K": 0.758, "250 K": 0.869, "300 K": 0.953, "400 K": 1.07, "500 K": 1.15, "600 K": 1.2}}, "dielectric_response": {"method": "Perturbation theory in r²SCAN+rVV10 by our DFT code, on a shifted 2×2×2 mesh, with the ions' part from the harmonic modes at Γ. One soft mode can dominate that part in a cell.", "known_error": "These weren't themselves checked against measurements. In 356 oxide cells both constants were a median 2% above those of a method in VASP, whose static constant erred by about 25% against measured oxides. That one was 1.6 to 1.8 times too high for five of nine films with much La or Zr, and only 0.4 to 0.6 of the four highest measured constants, those of Nb₂O₅, SrTa₂O₆, LaLuO₃ and a bismuth borate.", "electronic_dielectric_constant": 2.77, "static_dielectric_constant": 6.11, "mean_born_charges_e": {"Al": 2.78, "B": 2.15, "N": -1.97, "O": -1.71}}, "notes_on_the_results": {"caution": ["In this cell, as last relaxed in r²SCAN+rVV10 by our DFT code, boron has only two neighbours within 2 Å at 1 of 28 sites. The learned potential's fast quench often leaves such atoms, which a real glass needn't have. In r²SCAN+rVV10, cells with them typically have a harmonic mode at 1,800 to 2,100 cm⁻¹, which cells without them lack."]}, "run_times": ["r²SCAN+rVV10 relaxation, perturbation theory with a field and Allen–Feldman sums in our DFT code (103 atoms): 323 s on 16 vCPUs (AMD EPYC)."]}